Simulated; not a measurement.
{"formula": "TiAu2", "space_group": "I4/mmm", "property": "phonon-limited electrical resistivity", "method": {"name": "An attempt at harmonic phonons and their coupling to each spin's electrons by linear response in PBEsol, without spin–orbit coupling", "program": "dft", "known_error": "It leaves out magnons and disorder of the spins, and in our tests it gave 0.24 to 0.79 times the measured resistivities of seven magnets that are ordered at 300 K, and Fe's current a polarisation of 21%, against 77% measured in a film (arXiv:2412.20531)."}, "notes": ["It's in PBEsol since we don't run r²SCAN's linear response on magnets.", "The remaining notes are on the crystal's structure and ground state.", "r²SCAN can give a metal moments that are too large, or that the real one lacks, and can choose the wrong order."], "caution": "Some of these results are doubtful; see the notes after them.", "values": {"resistivity_300K_microohm_cm": null}, "structure": {"cell": {"a": 3.434, "c": 8.586}, "sites": [["Ti", "2a", 0, 0, 0], ["Au", "4e", 0, 0, 0.3356]], "relaxed_in": "r²SCAN", "starting_structure": "a calculated one from the Materials Project"}, "ground_state": {"method": "r²SCAN", "program": "dft", "energy_above_hull_meV_per_atom": 5, "magnetic_order": "antiferromagnetic"}, "notes_on_the_results": {"notes": ["No value is given. PBEsol loses or turns 45% of its moments, so the response would be of another state than the ground state's. Either state may be the real one.", "In PBEsol it has an imaginary harmonic phonon, of 1.8i meV at q = (0.25, 0.25, 0) in the reciprocal axes of the cell that is given, as folded into the magnetic cell's zone, which is small enough to be an error of the meshes or the functional. In that phonon, Au has 68% of the atoms' mean square displacement and Ti 32%. That displacement is 100% in the plane of a and b. Of the mean square motion between Au and its nearest neighbours (Ti and Au), nearly all is across the bonds. There were 2 runs, in which the phonons' mesh, the k-points and the Fermi surface's mesh stood for supercells of the following widths. At 13, 39 and 103 Å, a calculated phonon was imaginary, at 1.7i meV. At 13, 51 and 103 Å, a calculated phonon was imaginary, at 1.8i meV.", "The run wasn't on the structure given, but on the one to which it relaxes again in PBEsol.", "The remaining notes are on the crystal's structure and ground state.", "The crystal lies 5 meV per atom above another structure of this formula, one from our own calculations in space group Cmcm."]}, "run_times": {"this_property": ["PBEsol single point, 2 runs (6 atoms, spin-polarised): 6 s (100 k-points) and 13 s (800 k-points) on 4 vCPUs (AMD EPYC).", "PBEsol relaxation (6 atoms, 384 k-points, spin-polarised, 5 steps): 12 s on 4 vCPUs (AMD EPYC).", "PBEsol DFPT electron–phonon coupling with its ground state and Boltzmann resistivity, stopped early after an imaginary phonon, 2 runs (6 atoms, 16-point q-mesh, spin-polarised): 7.0 min (432 k-points) and 13 min (1,024 k-points) on 60 vCPUs (AMD EPYC).", "Together these used 20 vCPU-hours."]}}